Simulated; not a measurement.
{"material": "amorphous SiO₂/largely crystalline HfO₂ with an oxide layer of 50% Sc and 50% Zr", "family": "dipole layers between amorphous silica and largely crystalline hafnia", "design": {"dopant": "Sc", "codopant": "Zr", "share": 50}, "added_cations_1e14_per_cm2": {"Sc": 3.63, "Zr": 3.63}, "method": "Learned potentials made this structure. NEP89 quenched the two films, and PET-MAD relaxed them, and then, with every mass set to 25 u, melted the middle of the stack at 5000 K, held it at 3200 K for 4.5 ps, cooled it to 1400 K in 9 ps and then to 100 K, and relaxed it. r²SCAN at 500 eV (PAW, Γ point, dipole correction) then relaxed it for up to 12 steps, towards 0.12 eV/Å. Atoms tagged 0 stayed where the potentials put them, and those tagged 2 moved as one body. The undoped stacks' and crystalline oxides' values were calculated beforehand in the DFT code, with the same PAW files. A threshold shift is the vacuum step of a blank, which is the same stack with a layer of HfO₂, less this stack's.", "check_against_measurements": "This method missed its check: for six elements, differences between mean shifts were 0.32 V off, where 0.25 was allowed and predicting no change gives 0.44. That supports a large change's direction, and not its size. The other quantities are unchecked. Measured with Sc alone, in other stacks: −0.05 V for a whole film of its oxide, with fixed charge taken out (Adachi et al., ECS Transactions 11(4), 157, 2007). No measured shift was compared for Zr.", "limits": "There is no silicon channel, gate metal or fixed charge, and the layer was put at the interface by hand. The potentials have no explicit long-range electrostatics. PET-MAD's energies favour large dipoles more than r²SCAN's do, so it probably exaggerates differences between layers. The slab's free faces can set its gap. The melt's height is fixed by an assumed volume for each oxide, which the added thickness mostly repeats.", "note": "This is one small glass. Its step scatters from glass to glass by 0.6 to 1.2 V, depending on the layer, so only the mean of many is a prediction. A state's shares are as the DFT code divides it among the atoms, and another division would give other shares.", "zero_of_the_shifts": "The blank only adds HfO₂ to HfO₂, which should shift nothing, yet its vacuum step lies 0.26 ± 0.05 V from that of the stack with no layer, for an unknown cause. So the zero of these shifts is unsure by about that much, and those from the blank were mostly more negative than the measured ones. This layer's mean shift is negative from the blank and positive from the stack with no layer, so the calculation doesn't show which way it moves a threshold.", "threshold_shift_of_all_cells_V": {"mean": -0.01, "standard_error": 0.059, "cells": 127, "mean_from_the_stack_with_no_layer": 0.251}, "r2SCAN": {"vacuum_step_hafnia_less_silica_eV": -1.83, "slab_gap_eV": 3.98, "highest_filled_state_shares": {"Si": 0.02, "O": 0.95, "Hf": 0.01, "Zr": 0.0, "Sc": 0.01}, "lowest_empty_state_shares": {"Si": 0.01, "O": 0.35, "Hf": 0.15, "Zr": 0.45, "Sc": 0.04}, "threshold_shift_V": -0.312, "largest_force_left_eV_per_angstrom": 0.823, "dopants": {"Sc": {"effective_coordination_number": 4.02, "oxygen_bond_angstrom": 2.021, "share_of_its_oxygens_on_Si": 0.4, "share_of_its_oxygens_on_Hf": 0.6}, "Zr": {"effective_coordination_number": 5.93, "oxygen_bond_angstrom": 2.114, "share_of_its_oxygens_on_Si": 0.24, "share_of_its_oxygens_on_Hf": 0.72}}, "Si_O_Si_bridges": 40, "oxygens_on_one_Si": 16, "O_O_bonds": 0}, "structure_from_the_learned_potentials": {"cell_angstrom": [10.5, 10.5, 29.0], "elements": "Si Si O O O Si O Si Si O O Si O O Si O O O O O O Si O O Si Si Si Si O O O Si O O O O Si O Si O O O O O Si O O O Si O O Si O Si O O Si O O O Si O Si O O O O O Si O Si O Hf O Hf O O O O O O O O O Hf Hf Hf Hf O O O O O O O Hf Hf Hf O O O O O Hf Hf O O O O Hf O Hf O O O Hf O Hf Hf O Hf O O Hf O O O O Hf Hf Hf O Hf O O O O O Hf O Hf O O O O Zr O Sc Zr Sc O O O Sc O O O Sc O Zr O O Zr O O O", "tags": "1101001110111000010010110100001001100010000000110111110001011111001110111111111111212121212221121122212222212222121221221212122121211121211112221111111111111111111111", "positions_angstrom": [[9.968, 7.063, 12.434], [5.689, 7.487, 9.512], [6.332, 1.3, 5.2], [3.211, 4.834, 12.713], [5.314, 8.679, 8.407], [4.929, 1.329, 6.054], [9.501, 2.323, 10.831], [8.657, 3.725, 10.478], [9.77, 0.593, 14.857], [9.841, 3.925, 6.927], [3.59, 2.098, 11.726], [7.364, 10.26, 12.908], [1.297, 3.534, 11.391], [1.359, 10.039, 5.446], [8.41, 9.022, 7.394], [3.289, 8.158, 5.627], [5.456, 6.79, 6.423], [7.347, 3.734, 11.418], [3.045, 9.826, 7.639], [9.927, 9.384, 6.965], [4.438, 6.569, 10.02], [8.284, 3.799, 7.388], [1.503, 1.02, 10.6], [8.321, 0.482, 14.051], [10.483, 0.13, 6.092], [6.154, 8.103, 14.887], [7.74, 1.018, 5.974], [6.879, 6.454, 7.118], [4.402, 2.863, 6.134], [0.426, 1.409, 6.962], [0.622, 0.221, 14.155], [3.821, 6.833, 6.406], [3.861, 0.31, 5.363], [4.53, 3.112, 13.852], [9.512, 7.522, 16.685], [8.003, 7.577, 6.789], [0.567, 2.962, 7.353], [3.082, 6.84, 7.884], [0.599, 2.345, 10.463], [7.867, 2.301, 6.961], [8.279, 9.181, 8.986], [9.19, 0.723, 5.22], [6.716, 6.516, 8.737], [3.444, 5.372, 5.779], [4.472, 10.071, 8.413], [1.948, 3.514, 6.779], [7.658, 2.294, 17.911], [4.011, 0.093, 9.925], [2.856, 9.693, 6.009], [2.498, 9.376, 15.624], [1.958, 2.727, 13.86], [3.36, 5.785, 9.062], [6.543, 8.152, 10.702], [8.1, 6.756, 16.644], [8.104, 3.951, 8.98], [0.556, 2.949, 8.971], [3.469, 4.04, 6.729], [9.238, 10.21, 16.131], [7.447, 10.14, 6.756], [6.692, 8.969, 13.613], [3.118, 3.225, 12.859], [2.85, 10.005, 12.297], [0.892, 5.078, 10.932], [9.804, 4.89, 10.579], [3.98, 4.497, 8.234], [5.157, 0.792, 7.587], [1.972, 5.438, 9.78], [8.216, 9.909, 11.589], [3.03, 0.63, 11.145], [7.414, 4.981, 6.693], [8.099, 8.673, 10.548], [9.143, 7.568, 11.088], [7.907, 6.653, 19.755], [9.716, 5.557, 19.411], [7.69, 1.123, 19.7], [7.401, 4.801, 19.219], [5.908, 0.001, 19.927], [1.995, 7.025, 14.621], [4.026, 8.104, 18.131], [2.583, 1.559, 16.373], [0.625, 3.13, 18.036], [9.332, 2.752, 20.049], [2.423, 9.64, 23.792], [5.951, 7.718, 20.058], [2.42, 2.956, 22.266], [1.22, 2.9, 15.665], [5.92, 8.205, 22.272], [5.778, 9.081, 18.323], [4.171, 6.802, 21.786], [5.948, 2.596, 20.08], [9.422, 9.636, 23.796], [7.67, 9.324, 21.979], [2.42, 1.58, 23.739], [4.498, 5.216, 18.669], [2.448, 0.296, 19.585], [4.173, 0.291, 23.363], [4.319, 2.563, 15.908], [9.216, 3.93, 18.403], [2.421, 6.83, 23.741], [0.671, 9.323, 21.976], [0.674, 6.803, 21.785], [6.321, 0.908, 12.511], [0.671, 4.074, 21.973], [5.921, 2.957, 22.266], [7.672, 0.289, 23.364], [2.418, 4.388, 23.793], [7.669, 6.804, 21.785], [4.149, 2.689, 18.147], [4.17, 1.552, 21.782], [7.671, 5.54, 23.365], [0.673, 1.552, 21.78], [9.421, 2.956, 22.266], [5.717, 3.885, 16.418], [5.922, 4.385, 23.795], [2.389, 2.797, 20.075], [4.17, 5.54, 23.367], [7.672, 1.552, 21.782], [6.344, 2.813, 12.865], [0.672, 5.539, 23.364], [9.421, 6.827, 23.739], [0.73, 1.441, 19.528], [4.171, 4.074, 21.978], [2.416, 8.038, 20.233], [9.421, 8.206, 22.27], [9.527, 0.243, 19.72], [4.174, 9.326, 21.975], [9.421, 1.576, 23.735], [7.57, 3.286, 14.197], [2.422, 8.206, 22.269], [4.223, 1.247, 19.648], [0.672, 0.291, 23.362], [7.274, 6.946, 15.279], [3.987, 6.859, 19.716], [0.859, 6.325, 11.936], [5.92, 9.634, 23.8], [9.144, 6.023, 13.351], [9.422, 4.386, 23.793], [2.372, 5.53, 20.016], [5.905, 3.816, 18.33], [4.481, 0.11, 17.885], [0.842, 6.923, 19.515], [5.922, 1.574, 23.733], [7.672, 4.074, 21.976], [5.918, 6.825, 23.741], [5.755, 1.253, 15.459], [2.504, 9.909, 17.482], [10.499, 8.346, 13.251], [0.768, 6.584, 16.131], [1.786, 9.105, 13.794], [9.789, 9.457, 18.026], [7.248, 7.318, 17.928], [0.252, 4.723, 15.452], [9.44, 7.989, 19.983], [3.488, 5.798, 14.462], [9.823, 2.134, 15.406], [4.825, 7.268, 14.581], [8.425, 5.141, 16.737], [8.876, 4.638, 14.679], [1.398, 5.802, 17.816], [7.338, 0.622, 16.31], [2.91, 4.234, 16.082], [7.6, 10.173, 18.117], [2.557, 4.208, 18.506], [6.228, 9.166, 16.175], [0.675, 0.392, 17.782], [1.037, 8.369, 18.029]]}, "structure_after_r2SCAN": {"cell_angstrom": [10.5, 10.5, 29.0], "elements": "Si Si O O O Si O Si Si O O Si O O Si O O O O O O Si O O Si Si Si Si O O O Si O O O O Si O Si O O O O O Si O O O Si O O Si O Si O O Si O O O Si O Si O O O O O Si O Si O Hf O Hf O O O O O O O O O Hf Hf Hf Hf O O O O O O O Hf Hf Hf O O O O O Hf Hf O O O O Hf O Hf O O O Hf O Hf Hf O Hf O O Hf O O O O Hf Hf Hf O Hf O O O O O Hf O Hf O O O O Zr O Sc Zr Sc O O O Sc O O O Sc O Zr O O Zr O O O", "tags": "1101001110111000010010110100001001100010000000110111110001011111001110111111111111212121212221121122212222212222121221221212122121211121211112221111111111111111111111", "positions_angstrom": [[10.092, 7.207, 12.393], [5.704, 7.497, 9.514], [6.332, 1.3, 5.2], [3.205, 5.056, 12.425], [5.314, 8.679, 8.407], [4.929, 1.329, 6.054], [9.523, 2.438, 10.883], [8.689, 3.838, 10.489], [9.936, 0.845, 14.264], [9.841, 3.925, 6.927], [3.564, 2.24, 11.712], [7.325, 10.661, 12.565], [1.324, 3.625, 11.39], [1.359, 10.039, 5.446], [8.41, 9.022, 7.394], [3.289, 8.158, 5.627], [5.456, 6.79, 6.423], [7.462, 3.977, 11.541], [3.045, 9.826, 7.639], [9.927, 9.384, 6.965], [4.454, 6.579, 10.016], [8.284, 3.799, 7.388], [1.536, 1.097, 10.601], [8.424, 0.92, 13.563], [10.483, 0.13, 6.092], [6.263, 8.6, 14.598], [7.74, 1.018, 5.974], [6.879, 6.454, 7.118], [4.402, 2.863, 6.134], [0.426, 1.409, 6.962], [0.701, 0.394, 13.49], [3.821, 6.833, 6.406], [3.861, 0.31, 5.363], [4.546, 3.521, 13.695], [10.058, 8.037, 16.317], [8.003, 7.577, 6.789], [0.567, 2.962, 7.353], [3.082, 6.84, 7.884], [0.611, 2.409, 10.477], [7.867, 2.301, 6.961], [8.279, 9.181, 8.986], [9.19, 0.723, 5.22], [6.716, 6.516, 8.737], [3.444, 5.372, 5.779], [4.472, 10.071, 8.413], [1.948, 3.514, 6.779], [8.156, 3.339, 17.39], [4.045, 0.207, 9.872], [2.856, 9.693, 6.009], [2.467, 9.745, 15.404], [1.962, 3.098, 13.843], [3.387, 5.793, 9.053], [6.57, 8.146, 10.707], [8.503, 7.632, 16.222], [8.104, 3.951, 8.98], [0.556, 2.949, 8.971], [3.469, 4.04, 6.729], [9.381, 10.652, 15.641], [7.447, 10.14, 6.756], [6.449, 9.513, 13.254], [3.049, 3.47, 12.703], [3.067, 10.105, 12.194], [0.936, 5.175, 10.888], [9.852, 4.99, 10.526], [3.98, 4.497, 8.234], [5.157, 0.792, 7.587], [1.974, 5.44, 9.696], [8.212, 10.098, 11.361], [3.094, 0.775, 11.086], [7.414, 4.981, 6.693], [8.089, 8.739, 10.529], [9.183, 7.739, 11.148], [8.274, 7.562, 19.337], [10.103, 6.467, 18.972], [8.035, 2.077, 19.24], [7.773, 5.71, 18.857], [6.309, 0.92, 19.523], [2.398, 7.229, 14.284], [4.318, 9.094, 17.814], [2.941, 1.908, 16.056], [1.108, 3.897, 17.829], [9.721, 3.645, 19.613], [2.825, 10.525, 23.373], [6.344, 8.597, 19.596], [2.823, 3.84, 21.848], [1.334, 3.084, 15.734], [6.322, 9.089, 21.853], [6.165, 9.995, 17.799], [4.573, 7.686, 21.367], [6.361, 3.518, 19.585], [9.825, 10.521, 23.378], [8.073, 10.208, 21.56], [2.822, 2.464, 23.32], [4.899, 6.136, 18.159], [2.778, 1.159, 19.072], [4.575, 1.175, 22.945], [4.604, 2.993, 15.77], [9.66, 4.867, 17.938], [2.824, 7.715, 23.323], [1.074, 10.208, 21.557], [1.076, 7.687, 21.366], [6.371, 1.354, 12.082], [1.073, 4.958, 21.555], [6.323, 3.841, 21.848], [8.074, 1.174, 22.946], [2.821, 5.273, 23.374], [8.072, 7.688, 21.367], [4.527, 3.568, 17.815], [4.572, 2.437, 21.364], [8.074, 6.424, 22.946], [1.076, 2.436, 21.362], [9.824, 3.84, 21.847], [5.912, 4.54, 15.929], [6.325, 5.269, 23.377], [2.832, 3.628, 19.724], [4.573, 6.424, 22.948], [8.075, 2.436, 21.363], [6.416, 3.059, 12.976], [1.074, 6.424, 22.945], [9.824, 7.711, 23.32], [1.059, 2.285, 19.167], [4.574, 4.959, 21.559], [2.821, 8.905, 19.846], [9.824, 9.09, 21.852], [9.833, 1.108, 19.287], [4.577, 10.211, 21.556], [9.824, 2.46, 23.316], [7.794, 3.47, 14.316], [2.825, 9.091, 21.85], [4.597, 2.106, 19.258], [1.074, 1.175, 22.944], [7.778, 7.916, 14.831], [4.384, 7.74, 19.3], [0.94, 6.5, 11.792], [6.323, 10.518, 23.382], [9.345, 6.077, 13.26], [9.824, 5.271, 23.375], [2.793, 6.408, 19.612], [6.315, 4.769, 17.835], [4.871, 1.075, 17.431], [1.209, 7.816, 19.136], [6.325, 2.459, 23.315], [8.074, 4.959, 21.558], [6.321, 7.71, 23.322], [6.116, 1.842, 14.989], [2.859, 10.601, 17.153], [10.64, 8.336, 13.384], [1.03, 6.856, 15.642], [1.954, 9.264, 13.609], [10.041, 10.337, 17.61], [7.807, 8.403, 17.509], [0.108, 4.928, 15.85], [9.814, 8.86, 19.654], [3.859, 5.942, 14.165], [10.01, 2.397, 14.893], [5.2, 7.389, 14.386], [8.389, 5.988, 16.445], [8.93, 4.958, 14.708], [1.819, 6.7, 17.414], [7.936, 1.84, 15.745], [3.036, 4.619, 15.872], [7.86, 11.289, 17.541], [2.956, 5.053, 18.131], [6.108, 9.642, 15.826], [0.834, 1.42, 17.212], [1.281, 9.423, 17.904]]}, "run_times": ["melt and quench of 2 cells with the learned potential PET-MAD, 64 runs (166 atoms): 2,042 to 5,586 s each on 4 vCPUs (AMD EPYC, Intel Xeon).", "r²SCAN relaxation, 128 runs (166 atoms): 121 to 901 s each on 16 vCPUs (AMD EPYC, Intel Xeon).", "HSE06 single point, 4 runs (166 atoms): 577 to 1,641 s each on 16 vCPUs (AMD EPYC, Intel Xeon)."]}